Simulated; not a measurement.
{"material": "amorphous SiO₂/largely crystalline HfO₂ with an oxide layer of 50% Dy and 50% Nd", "family": "dipole layers between amorphous silica and largely crystalline hafnia", "design": {"dopant": "Dy", "codopant": "Nd", "share": 50}, "added_cations_1e14_per_cm2": {"Dy": 3.63, "Nd": 3.63}, "method": "Learned potentials made this structure. NEP89 quenched the two films, and PET-MAD relaxed them, and then, with every mass set to 25 u, melted the middle of the stack at 5000 K, held it at 3200 K for 4.5 ps, cooled it to 1400 K in 9 ps and then to 100 K, and relaxed it. r²SCAN in our DFT code at 500 eV (PAW, Γ point, dipole correction) then relaxed it for up to 12 steps, towards 0.12 eV/Å. Atoms tagged 0 stayed where the potentials put them, and those tagged 2 moved as one body. The undoped stacks' and crystalline oxides' values were calculated beforehand in our DFT code, with the same PAW files. A threshold shift is the vacuum step of a blank, which is the same stack with a layer of HfO₂, less this stack's. The learned potential is poor for open 4f shells, so it melted Y in place of Dy, and only the DFT relaxation tells the two apart. There Dy is trivalent, with its 4f electrons held in the core, so their levels are left out of the gap. The learned potential is poor for open 4f shells, so it melted La in place of Nd, and only the DFT relaxation tells the two apart. There Nd is trivalent, with its 4f electrons held in the core, so their levels are left out of the gap.", "check_against_measurements": "This method missed its check: for six elements, differences between mean shifts were 0.32 V off, where 0.25 was allowed and predicting no change gives 0.44. That supports a large change's direction, and not its size. The other quantities are unchecked. Measured with Dy alone, in other stacks: about −0.25 V from a 1 nm cap, of which an unknown share reached the interface (Van Elshocht et al., Journal of Vacuum Science and Technology B 27, 209, 2009). No measured shift was compared for Nd.", "limits": "There is no silicon channel, gate metal or fixed charge, and the layer was put at the interface by hand. The potentials have no explicit long-range electrostatics. PET-MAD's energies favour large dipoles more than r²SCAN's do, so it probably exaggerates differences between layers. The slab's free faces can set its gap. The melt's height is fixed by an assumed volume for each oxide, which the added thickness mostly repeats.", "note": "This is one small glass. Its step scatters from glass to glass by 0.6 to 1.2 V, depending on the layer, so only the mean of many is a prediction. A state's shares are as our DFT code divides it among the atoms, and another division would give other shares.", "caution": "Some of these results are doubtful; see the notes after them.", "zero_of_the_shifts": "The blank only adds HfO₂ to HfO₂, which should shift nothing, yet its vacuum step lies 0.26 ± 0.05 V from that of the stack with no layer, for an unknown cause. So the zero of these shifts is unsure by about that much, and those from the blank were mostly more negative than the measured ones.", "threshold_shift_of_all_cells_V": {"mean": -0.592, "standard_error": 0.069, "cells": 128, "mean_from_the_stack_with_no_layer": -0.327}, "r2SCAN": {"vacuum_step_hafnia_less_silica_eV": -2.211, "slab_gap_eV": 3.423, "highest_filled_state_shares": {"O": 0.95, "Si": 0.03, "Hf": 0.0, "Nd": 0.0, "Dy": 0.02}, "lowest_empty_state_shares": {"O": 0.39, "Si": 0.0, "Hf": 0.6, "Nd": 0.0, "Dy": 0.0}, "threshold_shift_V": 1.327, "largest_force_left_eV_per_angstrom": 0.57, "dopants": {"Dy": {"effective_coordination_number": 4.86, "oxygen_bond_angstrom": 2.236, "share_of_its_oxygens_on_Si": 0.6, "share_of_its_oxygens_on_Hf": 0.4}, "Nd": {"effective_coordination_number": 5.23, "oxygen_bond_angstrom": 2.376, "share_of_its_oxygens_on_Si": 0.37, "share_of_its_oxygens_on_Hf": 0.63}}, "Si_O_Si_bridges": 40, "oxygens_on_one_Si": 16, "O_O_bonds": 0}, "structure_from_the_learned_potentials": {"cell_angstrom": [10.5, 10.5, 29.0], "elements": "O Si O O O O Si O O O Si O O Si O O Si Si Si O O Si O O O Si Si O Si O O O Si O O Si Si O O Si O Si O Si O O O O Si Si O O Si O O Si O O Si O O O O O O O Si O O O Si O O O Hf O O O O O Hf O O Hf O O Hf O O O Hf O O O Hf O O O Hf O Hf O O O O O O O O O O O Hf O O Hf Hf Hf O O Hf O O Hf Hf Hf Hf Hf Hf Hf O O O Hf Hf Hf O O O O O O Hf O O O O O Nd O Dy Nd Dy O Dy Dy Nd O O O Nd O O O", "tags": "01001000101100110111010010110011010010011000100000010010000101110110111111221222111211221221211221211122211212222211212222212122211111112111121211111111111111111111", "positions_angstrom": [[7.891, 5.193, 6.288], [9.221, 2.164, 10.601], [6.822, 0.282, 8.017], [1.609, 0.13, 7.968], [2.166, 0.978, 10.07], [0.536, 1.276, 5.846], [8.693, 3.921, 6.952], [8.406, 7.182, 7.989], [2.094, 9.088, 13.197], [0.491, 7.145, 7.881], [8.732, 4.974, 9.983], [7.878, 1.7, 9.808], [2.058, 3.404, 5.338], [9.74, 7.282, 8.927], [9.98, 5.983, 9.942], [6.819, 8.62, 9.864], [4.563, 2.6, 8.226], [9.963, 3.683, 15.777], [2.61, 4.634, 11.534], [7.466, 5.922, 10.404], [5.439, 8.671, 7.721], [6.038, 8.151, 13.515], [3.94, 5.146, 5.199], [1.858, 6.798, 5.608], [5.127, 6.575, 9.643], [4.308, 0.776, 5.897], [6.366, 7.148, 10.471], [6.047, 6.88, 14.539], [6.03, 9.64, 8.871], [7.02, 7.79, 5.815], [7.371, 9.0, 13.873], [4.019, 1.186, 11.883], [7.302, 1.797, 8.283], [10.088, 8.44, 9.982], [4.41, 7.724, 5.453], [0.564, 7.515, 6.285], [3.773, 1.0, 10.311], [9.622, 7.086, 5.657], [4.414, 2.258, 5.149], [4.229, 2.436, 12.901], [4.724, 9.105, 13.852], [1.221, 1.483, 8.77], [6.127, 2.892, 8.324], [3.434, 6.524, 5.935], [4.027, 4.015, 12.419], [3.928, 3.719, 7.272], [5.436, 10.142, 5.54], [4.317, 1.161, 7.489], [8.194, 6.815, 6.408], [3.628, 3.622, 5.683], [8.135, 2.38, 6.999], [2.081, 5.984, 12.244], [0.884, 2.815, 6.267], [3.536, 6.479, 7.545], [10.326, 1.812, 9.47], [1.424, 10.497, 6.346], [8.848, 4.271, 8.512], [2.868, 0.084, 5.61], [5.616, 8.594, 6.104], [8.966, 3.74, 10.994], [0.703, 9.109, 6.027], [8.463, 3.089, 15.334], [1.64, 3.356, 11.714], [4.825, 10.37, 9.766], [10.112, 3.799, 6.178], [4.087, 2.486, 9.727], [3.551, 6.461, 9.214], [1.507, 2.741, 7.783], [2.742, 7.696, 9.831], [6.006, 7.495, 12.022], [3.159, 8.8, 14.37], [3.041, 5.068, 9.981], [3.064, 7.282, 14.95], [4.618, 0.922, 18.004], [10.022, 0.689, 22.322], [8.275, 10.073, 22.035], [9.973, 0.83, 20.182], [6.523, 9.751, 23.847], [8.273, 7.35, 21.843], [8.27, 2.1, 21.835], [9.878, 4.837, 18.47], [1.194, 5.772, 18.332], [1.494, 0.592, 18.069], [4.772, 8.604, 23.424], [9.992, 6.169, 20.2], [4.942, 8.938, 17.985], [1.271, 8.605, 23.428], [1.271, 4.827, 22.037], [7.836, 3.675, 18.553], [4.771, 10.074, 22.032], [8.271, 3.351, 23.421], [5.087, 3.881, 19.037], [8.272, 4.825, 22.035], [2.67, 3.181, 19.193], [8.393, 7.756, 19.704], [3.023, 2.058, 23.791], [3.026, 7.31, 23.8], [4.78, 6.357, 18.218], [6.522, 5.938, 22.326], [2.975, 0.892, 20.252], [7.102, 2.707, 16.697], [2.95, 5.041, 16.533], [4.769, 4.826, 22.036], [6.518, 7.31, 23.795], [6.521, 2.059, 23.789], [10.134, 8.646, 19.472], [10.336, 3.123, 17.27], [4.768, 7.351, 21.84], [1.689, 8.233, 17.65], [4.769, 2.1, 21.835], [10.018, 2.057, 23.794], [1.271, 10.075, 22.034], [3.021, 0.689, 22.32], [1.268, 7.353, 21.845], [3.111, 2.127, 14.076], [8.474, 2.1, 19.759], [8.273, 8.603, 23.426], [3.223, 4.968, 18.478], [3.02, 9.751, 23.848], [1.268, 2.102, 21.838], [4.77, 3.351, 23.421], [10.023, 9.75, 23.851], [10.019, 7.308, 23.803], [1.261, 7.472, 19.639], [10.021, 5.941, 22.329], [1.214, 1.844, 19.638], [1.27, 3.353, 23.423], [6.523, 0.688, 22.32], [3.02, 5.941, 22.328], [6.543, 10.203, 18.261], [8.336, 6.298, 18.272], [3.048, 6.176, 20.165], [6.468, 1.176, 20.028], [6.478, 5.254, 18.467], [4.828, 7.735, 19.735], [4.532, 2.058, 19.671], [6.521, 4.499, 23.849], [6.53, 6.327, 20.206], [6.624, 8.907, 19.902], [6.711, 5.055, 16.502], [10.111, 8.061, 15.774], [10.021, 4.498, 23.851], [3.017, 9.726, 17.901], [3.02, 4.499, 23.851], [9.947, 0.676, 14.823], [9.817, 5.29, 16.25], [5.654, 2.15, 13.636], [7.956, 8.888, 17.669], [4.61, 5.101, 14.974], [9.51, 1.457, 12.022], [1.353, 7.855, 11.356], [8.053, 7.136, 15.877], [1.296, 6.659, 16.086], [8.112, 1.16, 18.015], [4.568, 1.13, 15.471], [0.959, 1.993, 13.244], [10.075, 10.108, 16.848], [3.01, 8.714, 19.747], [5.217, 3.039, 16.236], [3.097, 9.838, 15.753], [7.971, 0.795, 13.783], [10.163, 3.337, 19.808], [0.48, 3.563, 14.581], [6.674, 0.763, 16.048]]}, "structure_after_r2SCAN": {"cell_angstrom": [10.5, 10.5, 29.0], "elements": "O Si O O O O Si O O O Si O O Si O O Si Si Si O O Si O O O Si Si O Si O O O Si O O Si Si O O Si O Si O Si O O O O Si Si O O Si O O Si O O Si O O O O O O O Si O O O Si O O O Hf O O O O O Hf O O Hf O O Hf O O O Hf O O O Hf O O O Hf O Hf O O O O O O O O O O O Hf O O Hf Hf Hf O O Hf O O Hf Hf Hf Hf Hf Hf Hf O O O Hf Hf Hf O O O O O O Hf O O O O O Nd O Dy Nd Dy O Dy Dy Nd O O O Nd O O O", "tags": "01001000101100110111010010110011010010011000100000010010000101110110111111221222111211221221211221211122211212222211212222212122211111112111121211111111111111111111", "positions_angstrom": [[7.891, 5.193, 6.288], [9.214, 2.175, 10.531], [6.822, 0.282, 8.017], [1.609, 0.13, 7.968], [2.161, 0.935, 10.111], [0.536, 1.276, 5.846], [8.693, 3.921, 6.952], [8.406, 7.182, 7.989], [1.938, 9.522, 12.785], [0.491, 7.145, 7.881], [8.736, 4.975, 9.975], [7.838, 1.727, 9.809], [2.058, 3.404, 5.338], [9.74, 7.282, 8.927], [9.969, 6.003, 9.949], [6.779, 8.58, 9.865], [4.563, 2.6, 8.226], [9.894, 3.3, 15.312], [2.346, 4.613, 11.378], [7.456, 5.897, 10.388], [5.439, 8.671, 7.721], [5.788, 8.135, 13.313], [3.94, 5.146, 5.199], [1.858, 6.798, 5.608], [5.114, 6.438, 9.536], [4.308, 0.776, 5.897], [6.302, 7.074, 10.381], [5.684, 6.949, 14.418], [6.03, 9.64, 8.871], [7.02, 7.79, 5.815], [7.217, 8.828, 13.619], [4.19, 1.308, 11.835], [7.302, 1.797, 8.283], [10.047, 8.48, 9.94], [4.41, 7.724, 5.453], [0.564, 7.515, 6.285], [3.787, 1.006, 10.303], [9.622, 7.086, 5.657], [4.414, 2.258, 5.149], [4.107, 2.641, 12.758], [4.527, 9.173, 13.466], [1.221, 1.483, 8.77], [6.127, 2.892, 8.324], [3.434, 6.524, 5.935], [3.822, 4.18, 12.259], [3.928, 3.719, 7.272], [5.436, 10.142, 5.54], [4.317, 1.161, 7.489], [8.194, 6.815, 6.408], [3.628, 3.622, 5.683], [8.135, 2.38, 6.999], [1.708, 5.913, 12.098], [0.884, 2.815, 6.267], [3.536, 6.479, 7.545], [10.285, 1.77, 9.387], [1.424, 10.497, 6.346], [8.848, 4.271, 8.512], [2.868, 0.084, 5.61], [5.616, 8.594, 6.104], [8.996, 3.736, 10.976], [0.703, 9.109, 6.027], [8.434, 2.671, 14.826], [1.546, 3.226, 11.483], [4.845, 10.38, 9.781], [10.112, 3.799, 6.178], [4.019, 2.494, 9.696], [3.515, 6.443, 9.182], [1.507, 2.741, 7.783], [2.797, 7.716, 9.846], [5.797, 7.345, 11.893], [2.941, 8.973, 13.949], [2.877, 5.086, 9.879], [2.692, 7.434, 14.338], [4.31, 0.632, 17.454], [9.7, 0.557, 21.598], [7.953, 9.941, 21.311], [9.682, 0.668, 19.46], [6.201, 9.619, 23.123], [7.952, 7.218, 21.119], [7.948, 1.968, 21.112], [9.595, 4.671, 17.866], [0.927, 5.601, 17.684], [1.112, 0.39, 17.412], [4.45, 8.472, 22.7], [9.674, 6.03, 19.495], [4.612, 8.702, 17.342], [0.949, 8.474, 22.704], [0.949, 4.695, 21.314], [7.57, 3.442, 17.857], [4.45, 9.942, 21.309], [7.949, 3.219, 22.698], [4.752, 3.892, 18.823], [7.951, 4.693, 21.312], [2.424, 2.957, 18.336], [8.037, 7.557, 18.975], [2.701, 1.926, 23.067], [2.705, 7.178, 23.076], [4.534, 6.103, 17.393], [6.2, 5.806, 21.603], [2.654, 0.758, 19.496], [6.882, 2.547, 16.025], [2.651, 4.9, 15.842], [4.448, 4.694, 21.312], [6.197, 7.178, 23.071], [6.199, 1.927, 23.066], [9.798, 8.453, 18.742], [10.249, 2.831, 16.877], [4.446, 7.219, 21.116], [1.39, 8.118, 17.015], [4.448, 1.968, 21.112], [9.696, 1.925, 23.07], [0.949, 9.943, 21.311], [2.7, 0.557, 21.597], [0.947, 7.221, 21.121], [2.948, 2.226, 13.818], [8.161, 1.885, 19.056], [7.951, 8.471, 22.702], [2.94, 4.779, 17.782], [2.699, 9.62, 23.124], [0.946, 1.97, 21.114], [4.448, 3.219, 22.698], [9.702, 9.618, 23.127], [9.697, 7.176, 23.08], [0.964, 7.312, 18.934], [9.699, 5.809, 21.606], [0.833, 1.784, 18.809], [0.948, 3.221, 22.7], [6.202, 0.556, 21.596], [2.699, 5.809, 21.604], [6.224, 9.993, 17.59], [7.992, 6.044, 17.59], [2.783, 6.024, 19.432], [6.172, 1.007, 19.328], [6.122, 4.933, 17.792], [4.526, 7.494, 18.993], [4.242, 1.984, 18.973], [6.199, 4.367, 23.125], [6.229, 6.154, 19.453], [6.306, 8.736, 19.231], [6.593, 4.734, 15.766], [9.852, 7.733, 15.143], [9.699, 4.366, 23.128], [2.715, 9.66, 17.468], [2.698, 4.367, 23.127], [9.899, 0.234, 14.443], [9.636, 4.91, 15.691], [5.422, 2.707, 13.702], [7.635, 8.626, 17.009], [4.521, 5.024, 14.588], [9.48, 1.342, 11.867], [1.27, 7.89, 11.237], [7.838, 6.82, 15.316], [1.081, 6.467, 15.389], [7.822, 0.919, 17.311], [4.197, 1.216, 15.248], [1.014, 1.526, 12.865], [9.864, 9.628, 16.428], [2.707, 8.522, 19.164], [4.918, 3.014, 16.426], [2.844, 9.919, 15.323], [8.02, 0.495, 13.493], [9.783, 3.219, 19.249], [0.439, 3.087, 14.185], [6.281, 0.675, 15.416]]}, "notes_on_the_results": {"known_limit": "Where our DFT code holds a lanthanide's 4f shell in the core, it uses pslibrary's PAW files with an added f projector. That projector was set by agreement with VASP, so a repeat in VASP isn't wholly independent. "}, "run_times": ["melt and quench of 2 cells with the learned potential PET-MAD, 64 runs (164 atoms): 3,372 to 6,911 s each on 4 vCPUs (AMD EPYC).", "r²SCAN relaxation in our DFT code, 128 runs (164 atoms): 130 to 1,704 s each on 16 vCPUs (AMD EPYC, Intel Xeon).", "HSE06 single point in our DFT code, 4 runs (164 atoms): 450 to 790 s each on 16 vCPUs (AMD EPYC)."]}